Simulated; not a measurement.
{"compound": "V(thd)2O", "formula": "C22H38O5V", "g_per_mol": 433.5, "ligands_with_charges_guessed_from_their_bond_lengths": {"thd": "CC(C)(C)C(=O)C=C([O-])C(C)(C)C, bound by 2 O", "O": "[O-2], bound by 1 O"}, "crystal": "The start is a measured structure (at 149 K, Urs et al., 2001, doi:10.1107/S1600536801007760; COD 2200349). Some of its sites were disordered, and only one of each was kept. As it's used here, it's in P2_1 and is made of molecules, with 2 C22H38O5V in a primitive cell.", "method": "Plane-wave PAW DFT in VASP 6.6.1, at 520 eV, without spin–orbit coupling. rev-vdW-DF2 relaxed the crystal, with its cell and in its starting symmetry unless a mode at Γ proved clearly unstable, and the free molecule. r²SCAN-D4, r²SCAN+rVV10 and, in all but the dearest crystals, PBE0-D4 are single points on those structures. The compound is taken to stay this crystal and to evaporate whole: melting, other crystal forms, the loss of a ligand and decomposition weren't calculated, so a value doesn't show that it can be sublimed. Each molecule is in a cube that keeps it over 9 Å from its images, with a dipole correction. The crystal's k-mesh is 2×2×2 for its energies, in a primitive cell of 9.2×10.8×12.6 Å, and repeats over at least 10.5 Å for its relaxation. PBE0's exact exchange is cut off at 7 Å in both phases. No larger or smaller molecule was tried in the vapour. Its vibrations weren't calculated, so it has no vapour pressure, and the crystal's stability is untested.", "known_errors": ["In a check against measurements, rev-vdW-DF2 met our marks for enthalpies and temperatures, but missed our mark for changes between like compounds. They're mostly halides, carbonyls, cyclopentadienyls and β-diketonates, with no amide or alkoxide. Some vibrations, single points and gases' shapes were redone after its first scores.", "On 69 measured crystals the enthalpy's mean error was 13% in rev-vdW-DF2, 13% in r²SCAN-D4, 19% in r²SCAN+rVV10 and 11% in PBE0-D4, with biases of +8%, +3%, +17% and +3%. Part of that is the measurements', as two of one compound differ by 13% on average, in the 39 that have several. In rev-vdW-DF2 the change between 92 like pairs was off by 14 kJ/mol (81% of its mean size), with the right sign in 40 of the 53 changes of 10 kJ/mol or more.", "On 29, the kelvins at which a measured pressure is reached were off by 8%, 12%, 8% and 12%, in that order of methods, and the pressures by a mean 1.0, 1.6, 1.0 and 1.7 powers of ten. For the 16 metal-organics, hypothetical packings included, log10 of the calculated pressure over the measured one averaged +1.2, +1.9, +0.1 and +2.4, and 9 M(acac)3's entropies of sublimation were 12 to 20% too high, which r²SCAN+rVV10's high enthalpies offset.", "Hypothetical packings were off by 24% in 25 enthalpies and 15% in 6 temperatures, in rev-vdW-DF2. The worst temperature, ZrBr4's, was off by -44%.", "A second DFT program, our DFT code, repeated 44 early crystals' static energies on the same structures. It differed by a mean 1.5% in r²SCAN+rVV10, but was always lower in rev-vdW-DF2: by 4 to 7% for compounds with carbon, and by up to 18% for halides.", "In small crystals, 680 eV (six tested) or finer grids (five) moved the static energies by 0.6% at most. Another 3 Å on the least vacuum and the mesh's least repeat (eleven) moved them by up to 0.3%, or 2% in SbI3. A larger cell for the vibrations moved six crystals' entropies by up to 1.6%, and their lowest optical modes by up to 7%, but in 39 whose first cell had forces of over 0.04 eV/Å it moved the entropy by up to 6%, and in 17 of those a low mode by 10 to 58%. ", "For a random 30 early molecules of over 35 atoms, a longer search of the gas's shapes, from another seed, gained at most 0.6 kJ/mol (0.3% of the static energy). "], "spin": {"net_unpaired_electrons": "1", "about": "The lowest that was found in r²SCAN, for the molecule in its starting shape. It's held in both phases, with the crystal's molecules parallel.", "others_in_kJ_per_mol_above_it": {"3": 285}}, "sublimation": [{"change": "V(thd)2O, crystal → V(thd)2O, gas", "static_energy_kJ_per_mol": {"rev-vdW-DF2": 149.1, "r²SCAN-D4": 132.4, "r²SCAN+rVV10": 153.9, "PBE0-D4": 125.4, "range": "28.5 kJ/mol, 20% of their mean size"}, "enthalpy_at_298_K_kJ_per_mol_guessed_as_2RT_less": {"rev-vdW-DF2": 144.1, "r²SCAN-D4": 127.5, "r²SCAN+rVV10": 149.0, "PBE0-D4": 120.4, "range": "28.6 kJ/mol, 21% of their mean size"}}], "parts_of_the_first_static_energy_kJ_per_mol": {"parting_the_rigid_molecules_in_rev-vdW-DF2": 161.9, "their_relaxing_in_the_gas_in_rev-vdW-DF2": -12.8, "the_D4_term_of_r²SCAN-D4": 91.5, "the_D4_term_of_PBE0-D4": 146.0}, "in_rev-vdW-DF2": {"mean_bonds_Å": {"measured": {"V–O": 1.887}, "relaxed_crystal": {"V–O": 1.901}, "gas": {"V–O": 1.903}}, "crystal": {"density_g_per_cm3": 1.209, "short_contacts_between_molecules_Å": {"O···H": 2.38, "C···H": 2.76, "H···H": 2.22, "V···C": 4.07}, "space_group": "P2_1", "hall_symbol": "P 2yb", "cell_Å_and_degrees": [9.241, 10.762, 12.646, 90.0, 108.773, 90.0], "fractional_sites": "V 0.2229 0.2597 0.3164; O 0.1312 0.3881 0.2783; O 0.1246 0.1705 0.4118; O 0.3939 0.2933 0.4531; O 0.3844 0.2602 0.2456; O 0.1216 0.1308 0.2054; C 0.2786 0.2413 0.5901; C 0.2509 0.1640 0.0731; C 0.1524 0.1779 0.5186; C 0.3955 0.2922 0.5555; C 0.3708 0.2349 0.1430; C 0.1377 0.1082 0.1098; C 0.8807 0.1079 0.4838; C 0.0472 0.1493 0.6806; C 0.1029 0.9675 0.5743; C 0.6252 0.2362 0.7148; C 0.6428 0.4064 0.5838; C 0.4935 0.4423 0.7146; C 0.4760 0.2648 0.9806; C 0.6503 0.2199 0.1751; C 0.5147 0.4258 0.1304; C 0.1074 0.9253 0.9792; C 0.9469 0.9400 0.1054; C 0.9034 0.0890 0.9451; C 0.0454 0.1033 0.5651; C 0.5390 0.3450 0.6418; C 0.5015 0.2852 0.1053; C 0.0250 0.0148 0.0357; H 0.2926 0.2436 0.6788; H 0.2512 0.1430 0.9890; H 0.8076 0.0486 0.5166; H 0.8755 0.0739 0.4006; H 0.8350 0.2033 0.4747; H 0.0193 0.2491 0.6792; H 0.1591 0.1340 0.7450; H 0.9621 0.0962 0.7060; H 0.0344 0.9102 0.6125; H 0.2240 0.9611 0.6265; H 0.0918 0.9307 0.4908; H 0.7321 0.2710 0.7754; H 0.6556 0.1640 0.6637; H 0.5570 0.1922 0.7617; H 0.5843 0.4840 0.5299; H 0.6776 0.3395 0.5309; H 0.7461 0.4433 0.6469; H 0.4177 0.4039 0.7581; H 0.4353 0.5220 0.6640; H 0.5971 0.4774 0.7786; H 0.3689 0.3082 0.9280; H 0.4734 0.1654 0.9595; H 0.5707 0.3075 0.9586; H 0.6450 0.1193 0.1574; H 0.6702 0.2329 0.2650; H 0.7486 0.2589 0.1550; H 0.5293 0.4439 0.2188; H 0.6144 0.4632 0.1110; H 0.4118 0.4754 0.0788; H 0.1503 0.9728 0.9182; H 0.0265 0.8540 0.9326; H 0.2039 0.8790 0.0417; H 0.0307 0.8871 0.1721; H 0.8667 0.8735 0.0504; H 0.8841 0.0009 0.1455; H 0.8346 0.1470 0.9827; H 0.8276 0.0240 0.8850; H 0.9566 0.1498 0.8980"}, "gas": {"V(thd)2O": {"search": "The learned potential OrbMol-v2 relaxed 24 shaken starts, with any groups turned, and no other isomer tried. DFT relaxed the shape that it has in the crystal's start, and the potential's lowest. The second ended lower, by 2.9 kJ/mol.", "ligand_atoms_at_bonding_distance": "V has 5 O", "dipole_D_in_r²SCAN": 3.48, "structure_Å": "V 0.174 0.547 0.469; O 0.551 1.730 1.482; O -1.254 -0.532 1.310; O 1.370 -0.981 0.857; O 1.320 0.739 -1.132; O -1.304 1.187 -0.679; C 0.021 -2.246 2.345; C -0.101 1.995 -2.560; C -1.170 -1.545 2.102; C 1.226 -1.954 1.688; C 1.129 1.417 -2.211; C -1.267 1.827 -1.798; C -2.393 -3.166 3.664; C -3.504 -2.232 1.616; C -2.988 -0.728 3.570; C 3.584 -1.851 2.436; C 2.299 -3.968 2.854; C 2.920 -3.329 0.507; C 2.118 2.305 -4.401; C 2.822 0.091 -3.449; C 3.466 2.230 -2.284; C -2.573 3.106 -3.592; C -3.603 1.189 -2.341; C -3.105 3.352 -1.150; C -2.500 -1.941 2.750; C 2.492 -2.794 1.888; C 2.368 1.524 -3.107; C -2.625 2.377 -2.245; H -0.006 -3.090 3.024; H -0.168 2.543 -3.493; H -3.383 -3.387 4.091; H -1.700 -2.992 4.502; H -2.060 -4.060 3.114; H -3.180 -3.096 1.014; H -3.601 -1.362 0.951; H -4.491 -2.464 2.045; H -2.285 -0.495 4.386; H -3.970 -0.953 4.015; H -3.082 0.160 2.931; H 4.529 -2.405 2.549; H 3.300 -1.449 3.422; H 3.746 -1.006 1.753; H 3.247 -4.520 2.947; H 1.536 -4.675 2.493; H 2.013 -3.627 3.861; H 3.071 -2.502 -0.200; H 2.157 -4.008 0.092; H 3.863 -3.891 0.604; H 1.812 3.344 -4.201; H 1.349 1.827 -5.027; H 3.049 2.341 -4.988; H 2.054 -0.436 -4.039; H 3.013 -0.485 -2.533; H 3.747 0.128 -4.046; H 3.668 1.680 -1.355; H 4.394 2.284 -2.875; H 3.165 3.256 -2.021; H -1.901 3.978 -3.560; H -3.580 3.473 -3.844; H -2.248 2.441 -4.406; H -3.283 0.476 -3.118; H -4.607 1.556 -2.604; H -3.660 0.655 -1.382; H -3.159 2.847 -0.176; H -4.105 3.736 -1.409; H -2.420 4.210 -1.057"}}}, "run_times": ["r²SCAN single point on a molecule, to choose its spin, in VASP, 2 runs (66 atoms): 176 to 300 s each on 16 vCPUs (AMD EPYC, Intel Xeon).", "rev-vdW-DF2 relaxation of a crystal and its cell in VASP (132 atoms): 1,620 s on 16 vCPUs (Intel Xeon).", "single points on a crystal, up to r²SCAN+rVV10, in VASP (132 atoms): 1,182 s on 16 vCPUs (Intel Xeon).", "single points on a crystal, up to PBE0, in VASP (132 atoms): 9,219 s on 32 vCPUs (Intel Xeon).", "rev-vdW-DF2 single point on a molecule in its crystal's shape, in VASP (66 atoms): 2,534 s on 16 vCPUs (AMD EPYC).", "a search of a molecule's shapes, with the learned potential OrbMol-v2 (66 atoms): 181 s on 8 vCPUs (AMD EPYC).", "rev-vdW-DF2 relaxation of a molecule in VASP, 2 runs (66 atoms): 2,957 to 3,137 s each on 16 vCPUs (AMD EPYC).", "single points on a molecule, up to r²SCAN+rVV10, in VASP (66 atoms): 2,232 s on 16 vCPUs (AMD EPYC).", "single points on a molecule, up to PBE0, in VASP (66 atoms): 2,450 s on 16 vCPUs (AMD EPYC)."]}